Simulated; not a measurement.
{"formula": "Cs3BeF5", "space_group": "I4/mcm", "property": "electric field gradients and quadrupole couplings", "method": {"name": "r²SCAN", "program": "dft", "known_error": "In our tests on 74 crystals, 83 quadrupole couplings of various elements lay typically 10% from the measured ones, and within 25% four times in five, though small ones can be far off."}, "notes": ["The gradients are for atoms at rest. Vzz is the tensor's principal value of largest size. A coupling is the size of eQVzz/h, for the isotope's tabulated quadrupole moment Q (Stone, IAEA, INDC(NDS)-0833, 2021). A site's number counts its element's sites in the structure's order.", "The remaining notes are on the crystal's structure and ground state.", "The gap of a halide in r²SCAN is typically 25 to 35% too narrow, by our tests."], "values": {"sites": {"Cs1": {"Vzz_1e21_V_per_m2": -6.75, "asymmetry": 0.0, "isotope": "133Cs", "quadrupole_coupling_size_MHz": 0.56, "highest_NQR_line_MHz": 0.12}, "Cs2": {"Vzz_1e21_V_per_m2": -7.0, "asymmetry": 0.2, "isotope": "133Cs", "quadrupole_coupling_size_MHz": 0.581, "highest_NQR_line_MHz": 0.124}, "Be": {"Vzz_1e21_V_per_m2": 0.0}, "F1": {"Vzz_1e21_V_per_m2": 0.156, "asymmetry": 0.0}, "F2": {"Vzz_1e21_V_per_m2": 5.0, "asymmetry": 0.05}}}, "structure": {"cell": {"a": 7.917, "c": 11.77}, "sites": [["Cs", "4a", 0, 0, 0.25], ["Cs", "8h", 0.1804, 0.6804, 0], ["Be", "4b", 0, 0.5, 0.25], ["F", "4c", 0, 0, 0], ["F", "16l", 0.1135, 0.6135, 0.3272]], "relaxed_in": "r²SCAN", "starting_structure": "a calculated one from the Alexandria database"}, "ground_state": {"method": "r²SCAN", "program": "dft", "energy_above_hull_meV_per_atom": 0, "magnetic_order": "none"}, "notes_on_the_results": {"notes": ["At Be, Vzz is under 0.005 in size, and is counted as zero."]}, "run_times": {"this_property": ["r²SCAN single point with electric field gradients (18 atoms, 5×5×5 k-mesh): 20 s on 4 vCPUs (Intel Xeon)."]}}